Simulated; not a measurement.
{"formula": "CaCo4B4", "space_group": "P4_2/n", "property": "magnetocrystalline anisotropy and orbital moments", "method": {"name": "r²SCAN with spin–orbit coupling, in the projected form, by second variation, summed by tetrahedra, without the spins' canting", "program": "dft", "known_error": "On 20 ferromagnetic metals in our tests, given their measured structures and orders, it had the measured easy direction for 16 and the anisotropy constant within a factor of two for 10, but another order can reverse its sign. r²SCAN has no unique form for spins that can tilt. On 60 random magnets with small cells, in the DFT code but with smearing, older PAW data and coarser k-meshes, the spin–orbit part in its multicollinear form, which we trust less, differed from the projected form's by a median of 21%, and had the other sign for 6."}, "notes": ["The anisotropy is for 0 K, and includes the dipolar energy. We haven't tested the orbital moments against measurements."], "caution": "Some of these results are doubtful; see the notes after them.", "values": {"anisotropy_constant_MJ_per_m3": 0.12, "anisotropy_energy_meV_per_magnetic_atom": 0.035, "easy_axis": "c", "direction_is_clear_of_the_k_point_error": false, "spin_magnetisation_T": 0.11, "orbital_moments_μB": {"spins along c": {"Co": 0.013}, "spins along a": {"Co": 0.011}}}, "structure": {"origin_choice": 2, "cell": {"a": 6.902, "c": 3.782}, "sites": [["Ca", "2a", 0.25, 0.25, 0.25], ["Co", "8g", 0.115, 0.6305, 0.1403], ["B", "8g", 0.0537, 0.9149, 0.1441]], "relaxed_in": "r²SCAN", "starting_structure": "a calculated one from the Open Quantum Materials Database"}, "ground_state": {"method": "r²SCAN", "program": "dft", "energy_above_hull_meV_per_atom": 0, "magnetic_order": "ferromagnetic"}, "notes_on_the_results": {"notes": ["Spin–orbit coupling is added to the collinear state by second variation. In r²SCAN the spin moments within atomic spheres are Co 0.63 and −0.13 μB.", "The easy axis comes out as c. Spins at right angles to it, along a, cost 0.0349 meV per magnetic atom more, so K = 0.124 MJ/m³, to within about 0.070 from the k-points and how they are summed. K is too near its error, so which direction is easier isn't settled.", "In meV per magnetic atom, the energy along a less that along c is made of +0.0329 from spin–orbit coupling in second variation with smearing, −0.0005 from removing the smearing and +0.0026 from the dipolar fields between the atoms (without a sample's shape). Half the change in each element's spin–orbit energy is Ca +0.0000, Co +0.0333, B −0.0001. That splits what two elements cause together equally between them, and would add up to the first part if second order were exact.", "Orbital moments are means over a site's atoms, projected on orthogonalised (Löwdin) atomic orbitals, in second variation, and positive where parallel to the atom's spin.", "The anisotropy field 2|K|/M would be 2.73 T and the hardness 3.45, but no field, magnetic hardness or energy product is given as a value, since K's sign isn't settled.", "The dipolar part is summed over the spin density of the run without spin–orbit coupling. It leaves out each atom's field on itself, taking an atom to be all the points that lie nearest to it. With touching spheres as the atoms, it would be +0.0024 meV per magnetic atom, in place of +0.0026.", "In its projected form, r²SCAN sees the spin density only along the direction that is being tested, so a tilt of the spins away from that direction has no exchange field. Symmetry lets the spins cant when they lie along some of these directions. The projected form leaves out the energy of that canting, which can exceed the whole anisotropy, and reverse its sign.", "The finest k-mesh has 1,728 points. The directions' energies are summed on it by tetrahedra, which have no smearing but converge more slowly with the k-mesh. The density, the spin and orbital moments and the elements' shares have a Gaussian smearing of 0.1 eV. The PAW data and the cutoff, of 561 eV, are the defaults of the DFT code.", "The remaining notes are on the crystal's structure and ground state.", "DFT often gives a metal weak moments that the real one lacks, so this one's may not be real.", "In its magnetic order, a distortion shifts atoms by up to 0.02 Å, which is averaged out in the structure that is given."]}, "run_times": {"this_property": ["r²SCAN single point (18 atoms, 216 k-points, spin-polarised): 3.2 min on 4 vCPUs (Intel Xeon).", "NumPy and SciPy, dipolar sum over the spin density: 35 s on 4 vCPUs (Intel Xeon).", "r²SCAN single point with force-theorem magnetic anisotropy, continued from the converged state (18 atoms, 216 k-points, 1,728-point k-mesh for the non-self-consistent bands, spin-polarised): 36 min on 4 vCPUs (Intel Xeon).", "Together these used 2.6 vCPU-hours."]}}